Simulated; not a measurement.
{"formula": "MoSn2", "space_group": "P6_222", "property": "surface energy and work function", "of": {"face": "(1 0 -1 0)", "termination": "half a plane of Mo2Sn4, with Sn at 0.79 Å beneath it as cut"}, "method": {"name": "r²SCAN on a slab", "program": "dft", "known_error": "In our r²SCAN tests, work functions were 0.2 eV too low on average and up to 0.7 (37 faces of 16 crystals), and five elements' mean surface energies within 21% of measurement; compounds' are untested."}, "notes": ["The surface stress is rough: in our test on one face of a metal, it went from 0.8 to 1.9 N/m with the mesh and the thickness.", "The cut leaves half of one plane on each side, and a face that ends in a whole plane can have very different values.", "The cut breaks 35.7 Sn–Sn (3.18 to 3.64 Å), 15.3 Mo–Sn (2.86 to 2.90 Å) and 2.5 Mo–Mo (2.76 Å) bonds per nm², for the two new faces together.", "The slab is bare and stoichiometric. A learned potential (PET-OMat) chose its cut and starting positions, from which r²SCAN relaxed it. A reconstruction may have been missed, and no other thickness was tried.", "The values leave out spin–orbit coupling.", "The remaining notes are on the crystal's structure and ground state.", "r²SCAN puts grey tin, the reference for Sn, about 0.1 eV per atom too far below white tin, the metal (against the real difference in Mehl et al., arXiv:2010.07168). So a metal's formation energy can be about 0.1 eV too high for each Sn atom, as our fit to measured intermetallics also finds, with a wide scatter. That changes its energy above the hull only where elemental Sn is a competing phase."], "structure": {"cell": {"a": 5.513, "c": 14.241}, "sites": [["Mo", "3a", 0, 0, 0], ["Mo", "3c", 0.5, 0, 0], ["Sn", "6f", 0.5, 0, 0.3968], ["Sn", "6j", 0.1673, 0.3346, 0.5]], "relaxed_in": "r²SCAN", "starting_structure": "a calculated one from the Materials Project", "slab": {"atoms": 54, "thickness_A": 14.3, "surface_cell": {"a": 5.51, "b": 14.24, "gamma": 90.0}}}, "values": {"surface_energy_J_per_m2": 1.19, "work_function_eV": 4.32, "tensile_surface_stress_averaged_over_directions_N_per_m": 1.2, "outer_atoms_move_out_from_slab_middle_A": {"Mo": -0.19, "Sn": {"least": -0.11, "greatest": 0.14}}}, "ground_state": {"method": "r²SCAN", "program": "dft", "energy_above_hull_meV_per_atom": 61, "magnetic_order": "none"}, "notes_on_the_results": {"notes": ["Another cut of this face gives 1.17 J/m², as the mean of its two sides."]}, "run_times": {"this_property": ["The learned potential PET-OMat, first guess at the structure, which DFT may not use (18 atoms): 7 s on 4 vCPUs (AMD EPYC).", "The learned potential PET-OMat, screening and relaxations of candidate slabs, 3 runs (at most 112 atoms): from 34 s (1 face) to 4.5 min (13 faces) on 16 vCPUs (AMD EPYC), summing to 6.1 min.", "r²SCAN relaxation in a fixed cell, 5 runs (cell with vacuum): from 3.0 min (18 atoms, 49 k-points, 6 steps) to 34 min (54 atoms, 21 k-points, 10 steps) on 16 vCPUs (AMD EPYC), summing to 96 min.", "r²SCAN single point, 9 runs: from 19 s (18 atoms, 500 k-points) to 8.6 min (54 atoms, 40 k-points, cell with vacuum) on 16 vCPUs (AMD EPYC), summing to 33 min.", "Together these used 36 vCPU-hours.", "These runs were for 5 cuts of its faces together."]}}